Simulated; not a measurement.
{"formula": "RbGaCr2O8", "space_group": "C2/m", "property": "surface energy and band edges", "of": {"face": "(1 0 0)", "termination": "O, with O at 0.81 Å beneath it as cut"}, "method": {"name": "r²SCAN on a slab, with HSE06 for the band edges that are marked so", "program": "dft", "known_error": "In our tests on ten faces, ionisation energies were on average 0.4 eV off in HSE06 and 0.8 in r²SCAN, and up to 1.1 and 1.7 too low (MgO), and seven faces' affinities 0.3 and 0.4 eV off on average, and up to 0.9 and 1.2; the surface energy is untested."}, "notes": ["The band edges are the crystal's own, and leave out the face's states in the gap.", "The cut isn't flat, but goes round some atoms.", "The cut breaks 4.6 Ga–O (1.96 Å) and 4.6 Rb–O (3.03 Å) bonds per nm², for the two new faces together.", "The slab is bare and stoichiometric. A learned potential (PET-OMat) chose its cut and starting positions, from which r²SCAN relaxed it, with its middle held. A reconstruction may have been missed.", "The remaining notes are on the crystal's structure and ground state.", "In a chromate or an alkali metal's vanadate, the gap in r²SCAN can be too wide, as four were by 15 to 23% in our tests."], "structure": {"cell": {"a": 8.59, "b": 5.442, "c": 8.035, "beta": 95.94}, "sites": [["Rb", "2a", 0, 0, 0], ["Ga", "2c", 0, 0, 0.5], ["Cr", "4i", 0.3771, 0, 0.695], ["O", "4i", 0.2278, 0, 0.5518], ["O", "4i", 0.3231, 0, 0.8794], ["O", "8j", 0.0159, 0.2491, 0.327]], "relaxed_in": "r²SCAN", "starting_structure": "a calculated one from the Materials Cloud three-dimensional crystals database, as copied in the data set Massive Atomic Diversity", "slab": {"atoms": 60, "thickness_A": 21.4, "surface_cell": {"a": 5.44, "b": 8.04, "gamma": 90.0}}}, "values": {"surface_energy_J_per_m2": 0.36, "ionisation_energy_eV": 8.64, "electron_affinity_eV": 5.98, "ionisation_energy_hse06_eV": 9.38, "electron_affinity_hse06_eV": 5.61, "gap_at_face_eV": 2.16, "filled_surface_states_above_valence_top_eV": 0.5, "tensile_surface_stress_averaged_over_directions_N_per_m": 0.4, "outer_atoms_move_out_from_slab_middle_A": {"O": 0.18}}, "ground_state": {"method": "r²SCAN", "program": "dft", "energy_above_hull_meV_per_atom": 0, "magnetic_order": "none"}, "run_times": {"this_property": ["The learned potential PET-OMat, first guess at the structure, which DFT may not use (12 atoms): 7 s on 4 vCPUs (AMD EPYC).", "The learned potential PET-OMat, screening and relaxations of candidate slabs, 3 runs (at most 128 atoms): from 99 s (1 face) to 8.4 min (13 faces) on 16 vCPUs (Intel Xeon), summing to 12 min.", "r²SCAN relaxation in a fixed cell, 6 runs (cell with vacuum): from 22 s (48 atoms, 6 k-points, 5 steps) to 50 s (72 atoms, 6 k-points, 6 steps) on 16 vCPUs (Intel Xeon), summing to 3.5 min.", "r²SCAN single point, 8 runs (cell with vacuum): from 9 s (48 atoms, 6 k-points) to 53 s (72 atoms, 12 k-points) on 16 vCPUs, summing to 3.2 min.", "r²SCAN single point, 4 runs: from 9 s (12 atoms, 72 k-points) to 28 s (24 atoms, 48 k-points) on 4 vCPUs (Intel Xeon), summing to 76 s.", "r²SCAN single point with band energies, 3 runs (bands at 22 k-points, cell with vacuum): from 48 s (60 atoms, 12 k-points) to 78 s (72 atoms, 8 k-points) on 16 vCPUs (Intel Xeon), summing to 3.1 min.", "r²SCAN single point with band energies, 2 runs (12 atoms, bands at 1 k-point): 8 s (48 k-points) and 9 s (63 k-points) on 4 vCPUs (Intel Xeon).", "HSE06 single point with band energies (12 atoms, 63 k-points, bands at 5 k-points): 19 s on 16 vCPUs (Intel Xeon).", "HSE06 single point, 3 runs (6 k-points, cell with vacuum): from 42 s (36 atoms) to 2.0 min (48 atoms) on 16 vCPUs, summing to 3.7 min.", "Together these used 6.9 vCPU-hours.", "These runs were for 3 cuts of its faces together."]}}